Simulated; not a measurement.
{"formula": "Zr4SbAsP2", "space_group": "P-6m2", "property": "orbital make-up of the electronic states", "method": {"name": "r²SCAN, with Löwdin's projections of the states", "program": "our DFT code", "known_error": "In our tests on 61 crystals, our DFT code and VASP agreed within 0.05 eV on a centre and 1 point on a share nine times in ten, but another choice of orbitals often changes a share by 10 to 60% of itself, and typically moves a centre by 0.1 eV, or by 0.3 for an early metal's d and 0.7 for a metal's p."}, "notes": ["Our DFT code projects the states on free atoms' orbitals, made orthogonal by Löwdin's method, and our own script averages over energy, so counts and shares are approximate.", "A shell's centre is the mean energy of the middle 80% of its filled states, over all its element's atoms, and its marks are the means around their 10% and 90% points. Its count includes its share of the bonds, so a formally empty shell has one too.", "Energies are from the Fermi level, and states are counted down to −17 eV. A shell may have gaps between its marks, so its centre is a mean and needn't be a level. Weight in a distant band can pull a mark far out, and the centre too.", "Densities of states are of both spins, and are converged to about 5%, except beside narrow peaks and in dips. Those at the Fermi level are averaged over about 0.1 eV, so beside a steep edge they take in its tail.", "The rest of the states lies in shells that aren't named, such as most elements' outer s, or in no orbital, as between the atoms. Most metals' empty p shells aren't projected on, so their neighbours' counts and shares take in part of that weight.", "These states are calculated without spin–orbit coupling, which would split Sb 5p."], "structure": {"cell": {"a": 3.795, "c": 13.062}, "sites": [["Zr", "2g", 0, 0, 0.3661], ["Zr", "2h", "1/3", "2/3", 0.1517], ["Sb", "1a", 0, 0, 0], ["As", "1d", "1/3", "2/3", 0.5], ["P", "2i", "2/3", "1/3", 0.258]], "relaxed_in": "r²SCAN", "starting_structure": "a calculated one from the Open Quantum Materials Database"}, "values": {"filled_shells": {"Zr 4d": {"electrons_per_atom": 3.1, "centre_eV": -2.9, "lower_mark_eV": null, "upper_mark_eV": -0.5}, "Sb 5s": {"electrons_per_atom": 1.5, "centre_eV": -9.73, "lower_mark_eV": -10.5, "upper_mark_eV": -7.9}, "Sb 5p": {"electrons_per_atom": 3.6, "centre_eV": -2.95, "lower_mark_eV": -4.9, "upper_mark_eV": -1.1}, "As 4s": {"electrons_per_atom": 1.6, "centre_eV": -11.2, "lower_mark_eV": -11.9, "upper_mark_eV": -10.1}, "As 4p": {"electrons_per_atom": 3.8, "centre_eV": -3.2, "lower_mark_eV": -5.0, "upper_mark_eV": -1.8}, "P 3p": {"electrons_per_atom": 3.7, "centre_eV": -4.15, "lower_mark_eV": -5.4, "upper_mark_eV": -2.8}}, "states_at_the_fermi_level_per_eV_per_atom": 0.25, "mean_states_per_eV_per_atom_in_ranges_from_the_fermi_level": {"−1.5 to 0 eV": 0.4, "−0.3 to 0 eV": 0.24, "0 to 0.3 eV": 0.25, "0 to 1.5 eV": 0.46}, "shares_at_the_fermi_level_percent": {"Zr 4d": 88, "P 3p": 3, "Sb 5p": 2, "As 4p": 2, "the rest": 5}, "states_at_the_fermi_level_per_eV_per_atom_of_its_element": {"Zr 4d": 0.44, "Sb 5s": 0.007, "Sb 5p": 0.048, "As 4s": 0.004, "As 4p": 0.034, "P 3p": 0.026}}, "ground_state": {"method": "r²SCAN", "program": "our DFT code", "energy_above_hull_meV_per_atom": 3, "magnetic_order": "none"}, "notes_on_the_results": {"notes": ["Part of Zr 4d lies far down, among the s bands, which pull its lower mark down to −7.7 eV, so that isn't given as a value.", "Within 1.5 eV of the Fermi level the density of states, per eV and atom and averaged over about 0.1 eV, is highest (0.85) at the upper end of that range. Within 1.5 eV of the Fermi level it is lowest (0.21) at −0.10 eV."]}, "run_times": {"this_property": ["Our DFT code, r²SCAN single point with density of states (8 atoms, 363 k-points, 2,000-point k-mesh for the density of states): 45 s on 4 vCPUs (AMD EPYC)."]}}